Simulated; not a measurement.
{"formula": "BaAu3Al2", "space_group": "Cmcm", "property": "relaxed structure and formation energy", "method": {"name": "r²SCAN", "program": "our DFT code", "known_error": "On alloys and other crystals with few anions or none in our tests, it missed measured formation enthalpies by 0.05 eV per atom and volumes by 1.5% on average. Its competing phases and elements may have used any of our builds. Put on one zero, their energies agreed within 0.13 meV per atom in nine of ten, but about one magnetic run in fifty ended in another state."}, "notes": ["A learned potential took the relaxation's first steps, and DFT finished it. No distortion of lower symmetry was looked for, except any that an order of spins or orbitals brings, so the crystal may be unstable against one.", "The values with spin–orbit coupling rest on a further run, with no atom moved. All the others leave it out. In our tests on six compounds, our DFT code and VASP differed by 0.01 eV per atom on average in the coupling's effect on the formation energy.", "The hull is built from a list of measured and predicted phases of these elements, in the same method. Most of those were relaxed by a learned potential and then loosely by DFT, which in a few left the potential's cell as it was.", "In our tests the cohesive energies of 22 transition metals missed by 0.4 eV per atom on average, and a compound carries its elements' errors in proportion.", "The states at the Fermi level are averaged over about 0.1 eV.", "A label such as Au1 counts that element's sites, in the structure's order.", "The formation energy is relative to bcc Ba, fcc Au and fcc Al."], "caution": "Some of these results are doubtful; see the notes after them.", "structure": {"cell": {"a": 11.115, "b": 8.397, "c": 5.591}, "sites": [["Ba", "4c", 0, 0.1689, 0.25], ["Au", "4c", 0, 0.5759, 0.25], ["Au", "8g", 0.197, 0.7907, 0.25], ["Al", "8e", 0.3054, 0, 0]], "relaxed_in": "r²SCAN", "before_relaxation": {"source": "a calculated one from the Alexandria database", "space_group": "Cmcm", "cell": {"a": 11.136, "b": 8.465, "c": 5.682}, "sites": [["Ba", "4c", 0, 0.1688, 0.25], ["Au", "4c", 0, 0.574, 0.25], ["Au", "8g", 0.1951, 0.7929, 0.25], ["Al", "8e", 0.3047, 0, 0]]}}, "values": {"formation_energy_eV_per_atom": -0.718, "energy_above_hull_meV_per_atom": 0, "cohesive_energy_eV_per_atom": 3.97, "band_gap_eV": 0.0, "states_at_fermi_level_per_eV_per_atom": 0.46, "unenhanced_sommerfeld_coefficient_mJ_per_K2_per_mol_of_atoms": 1.09, "density_g_per_cm3": 9.96, "volume_Å3_per_atom": 21.74, "magnetic_order": "none", "formation_energy_with_spin_orbit_eV_per_atom": -0.744, "band_gap_with_spin_orbit_eV": 0.0, "states_at_fermi_level_with_spin_orbit_per_eV_per_atom": 0.43, "dimensions_of_bonding": 3, "is_polar": false, "nearest_neighbours_Å": {"Au–Al": 2.55, "Ba–Au": 3.42}, "neighbours": {"Ba": "11 Au at 3.42 to 3.86 Å, 8 Al (4 at 3.79 and 4 at 3.94 Å) and 2 Ba at 3.98 Å", "Au1": "4 Al at 2.65 Å, 4 Au (2 at 2.84 and 2 at 3.07 Å) and 3 Ba (1 at 3.42 and 2 at 3.52 Å)", "Au2": "4 Al (2 at 2.55 and 2 at 2.81 Å), 3 Au (1 at 2.84 and 2 at 3.11 Å) and 4 Ba (1 at 3.52, 2 at 3.57 and 1 at 3.86 Å)", "Al": "6 Au (2 at 2.55, 2 at 2.65 and 2 at 2.81 Å), 2 Al at 2.80 Å and 4 Ba (2 at 3.79 and 2 at 3.94 Å)"}, "lowest_mixture_of_other_formulas": [{"formula": "BaAu4Al4", "space_group": "I4/m", "share_of_atoms": 0.75, "formation_energy_eV_per_atom": -0.637, "structure_is_from": "Alexandria"}, {"formula": "BaAu2", "space_group": "P6/mmm", "share_of_atoms": 0.25, "formation_energy_eV_per_atom": -0.816, "structure_is_from": "the Materials Project"}], "energy_above_that_mixture_meV_per_atom": -36}, "notes_on_the_results": {"notes": ["Another structure of this formula, one built by analogy with a form of SrAu₃Al₂, in space group Pnma, lies 4 meV per atom above the crystal, which counts as a tie, and has nearly the same volume.", "No lower state came from starting with parallel spins."]}, "run_times": {"relaxation_and_ground_state": ["The learned potential PET-MAD, first guess at the structure, which DFT may not use (12 atoms): 17 s on 4 vCPUs (AMD EPYC).", "Our DFT code, r²SCAN single point, 2 runs (12 atoms): 14 s (175 k-points, light settings) and 15 s (36 k-points, spin-polarised) on 4 vCPUs (AMD EPYC).", "Our DFT code, r²SCAN single point, 3 runs (12 atoms): from 8 s (175 k-points, spin-polarised, light settings) to 13 s (360 k-points) on 16 vCPUs (AMD EPYC), summing to 29 s.", "Our DFT code, r²SCAN relaxation (12 atoms, 180 k-points, 6 steps): 13 s on 16 vCPUs (AMD EPYC).", "Our DFT code, r²SCAN single point with band energies (12 atoms, 192 k-points, bands at 144 k-points): 19 s on 16 vCPUs (AMD EPYC).", "Our DFT code, r²SCAN single point with density of states (12 atoms, 90 k-points, 720-point k-mesh for the density of states): 15 s on 16 vCPUs (AMD EPYC).", "Our DFT code, r²SCAN+SOC single point with density of states (12 atoms, 90 k-points, 720-point k-mesh for the density of states): 40 s on 16 vCPUs (AMD EPYC).", "Together these used 34 vCPU-minutes."]}}